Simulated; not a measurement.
{"material": "amorphous InLuO₃ on GaN", "family": "amorphous insulators on GaN and silicon carbide", "design": {"channel": "GaN", "host": "Lu", "guest": "In", "share": 0.5, "nitrogen": 0}, "what": "one periodic stack of amorphous InLuO₃ and GaN(0001), with two interfaces", "formula": "Ga120In23Lu23H18N120O78", "method": "Quenched from the melt with the learned potential PET-MAD, and partly relaxed in r²SCAN with the channel's inner planes held. The barriers use this stack's line-up, HSE06 edges for the channel, and dielectric-dependent PBE0 edges for the vibrating glass. The channel is two mirrored halves, whose backs are capped with hydrogen and face each other across a gap.", "check_against_measurements": {"summary": "Barriers for holes were compared with 18 photoemission values from three groups, mostly of simple oxides on GaN. A change of insulator within one group's values was 0.63 eV off, against 1.03 eV for predicting no change, but among the metal oxides alone it was hardly better than predicting no change. Barriers for electrons failed the same check (1.6 eV off, no better than no change), and oxynitrides, the interface's own dipole and the other properties are unchecked.", "properties": {"barrier for holes": {"bar": "missed, with an error in a change of 0.63 eV, where 0.5 was allowed and predicting no change gives 1.03", "least_change_taken_as_resolved": "0.65 eV"}}, "failed": {"barrier for electrons": "an error in a change of 1.63 eV, against a bar of 0.50 and 1.60 for predicting no change"}}, "known_limit": "Against 12 measured cases on GaN and SiC, ten of this method's conduction edges were within about 0.8 eV, as often high as low. MgO's was about 3 eV too low, and that of an oxide of Al and Ti 1.5 eV too high. So a change in the barrier for electrons between insulators was no better than predicting none.", "caveats": ["By our own rule, a cell is partly crystallised if its cations' strongest Bragg peak is over half a perfect crystal's. Glassy ones have 0.15 to 0.4 of it, and some lie between.", "The hybrid's gaps of these glasses can miss those of real films by about 2 eV either way. Silica's is 9.9 eV against a measured 8.9 (Afanas'ev and Stesmans, 2000), and MgO's barriers on GaN are 2.3 eV for holes and 0.1 for electrons, against a measured 1.2 and 2.8 (Supardan and colleagues, 2019)."], "quench_ps": 13.8, "partly_crystallised": false, "strongest_bragg_peak_of_the_cations": 0.335, "barriers_ev": {"electrons": -1.063, "holes": 1.587}, "r2scan_gap_at_one_k_point_ev": 1.519, "largest_force_left_ev_angstrom": 0.234, "structure_from_learned_potential": {"lattice_angstrom": [[9.567, 5.524, 0.0], [-9.567, 5.524, 0.0], [0.0, 0.0, 47.514]], "sites_fractional": [["Ga", 1.0, 0.5064, 0.5908], ["Ga", 0.1643, 0.8357, 0.5885], ["Ga", 0.9955, 0.9988, 0.5928], ["Ga", 0.1542, 0.3335, 0.5896], ["Ga", 0.3341, 0.6633, 0.5882], ["Ga", 0.3281, 0.1645, 0.5897], ["Ga", 0.4979, 0.4991, 0.5901], ["Ga", 0.666, 0.8351, 0.5899], ["Ga", 0.4938, 0.9928, 0.5915], ["Ga", 0.6626, 0.3305, 0.5916], ["Ga", 0.8291, 0.6647, 0.5904], ["Ga", 0.827, 0.169, 0.5909], ["N", 0.1678, 0.6688, 0.5762], ["N", 0.3316, 0.0014, 0.5763], ["N", 0.1601, 0.1654, 0.578], ["N", 0.329, 0.4932, 0.5762], ["N", 0.4996, 0.8323, 0.5761], ["N", 0.4969, 0.3322, 0.5771], ["N", 0.6632, 0.666, 0.577], ["N", 0.8331, 0.0036, 0.5778], ["N", 0.6591, 0.1633, 0.5773], ["N", 0.829, 0.4979, 0.5774], ["N", 0.9942, 0.8337, 0.5771], ["N", 0.9916, 0.3358, 0.5764], ["Ga", 0.1666, 0.6666, 0.5356], ["Ga", 0.3339, 0.0005, 0.5357], ["Ga", 0.1654, 0.166, 0.5364], ["Ga", 0.333, 0.4987, 0.5355], ["Ga", 0.5003, 0.8339, 0.5356], ["Ga", 0.5, 0.3332, 0.5361], ["Ga", 0.6662, 0.6666, 0.536], ["Ga", 0.834, 0.0009, 0.5365], ["Ga", 0.6655, 0.1662, 0.5364], ["Ga", 0.8327, 0.4993, 0.5363], ["Ga", 0.9989, 0.8338, 0.5361], ["Ga", 0.9986, 0.3337, 0.5358], ["N", 0.0, 0.5, 0.5224], ["N", 0.1667, 0.8333, 0.5224], ["N", 0.0, 0.0, 0.5224], ["N", 0.1667, 0.3333, 0.5224], ["N", 0.3333, 0.6667, 0.5224], ["N", 0.3333, 0.1667, 0.5224], ["N", 0.5, 0.5, 0.5224], ["N", 0.6667, 0.8333, 0.5224], ["N", 0.5, 0.0, 0.5224], ["N", 0.6667, 0.3333, 0.5224], ["N", 0.8333, 0.6667, 0.5224], ["N", 0.8333, 0.1667, 0.5224], ["Ga", 0.0, 0.5, 0.4812], ["Ga", 0.1667, 0.8333, 0.4812], ["Ga", 0.0, 0.0, 0.4812], ["Ga", 0.1667, 0.3333, 0.4812], ["Ga", 0.3333, 0.6667, 0.4812], ["Ga", 0.3333, 0.1667, 0.4812], ["Ga", 0.5, 0.5, 0.4812], ["Ga", 0.6667, 0.8333, 0.4812], ["Ga", 0.5, 0.0, 0.4812], ["Ga", 0.6667, 0.3333, 0.4812], ["Ga", 0.8333, 0.6667, 0.4812], ["Ga", 0.8333, 0.1667, 0.4812], ["N", 0.1667, 0.6667, 0.4677], ["N", 0.3333, 1.0, 0.4677], ["N", 0.1667, 0.1667, 0.4677], ["N", 0.3333, 0.5, 0.4677], ["N", 0.5, 0.8333, 0.4677], ["N", 0.5, 0.3333, 0.4677], ["N", 0.6667, 0.6667, 0.4677], ["N", 0.8333, 1.0, 0.4677], ["N", 0.6667, 0.1667, 0.4677], ["N", 0.8333, 0.5, 0.4677], ["N", 0.0, 0.8333, 0.4677], ["N", 1.0, 0.3333, 0.4677], ["Ga", 0.1667, 0.6667, 0.4265], ["Ga", 0.3333, 1.0, 0.4265], ["Ga", 0.1667, 0.1667, 0.4265], ["Ga", 0.3333, 0.5, 0.4265], ["Ga", 0.5, 0.8333, 0.4265], ["Ga", 0.5, 0.3333, 0.4265], ["Ga", 0.6667, 0.6667, 0.4265], ["Ga", 0.8333, 1.0, 0.4265], ["Ga", 0.6667, 0.1667, 0.4265], ["Ga", 0.8333, 0.5, 0.4265], ["Ga", 0.0, 0.8333, 0.4265], ["Ga", 1.0, 0.3333, 0.4265], ["N", 0.0, 0.5, 0.4131], ["N", 0.1667, 0.8333, 0.4131], ["N", 0.0, 0.0, 0.4131], ["N", 0.1667, 0.3333, 0.4131], ["N", 0.3333, 0.6667, 0.4131], ["N", 0.3333, 0.1667, 0.4131], ["N", 0.5, 0.5, 0.4131], ["N", 0.6667, 0.8333, 0.4131], ["N", 0.5, 0.0, 0.4131], ["N", 0.6667, 0.3333, 0.4131], ["N", 0.8333, 0.6667, 0.4131], ["N", 0.8333, 0.1667, 0.4131], ["Ga", 0.0, 0.5, 0.3719], ["Ga", 0.1667, 0.8333, 0.3719], ["Ga", 0.0, 0.0, 0.3719], ["Ga", 0.1667, 0.3333, 0.3719], ["Ga", 0.3333, 0.6667, 0.3719], ["Ga", 0.3333, 0.1667, 0.3719], ["Ga", 0.5, 0.5, 0.3719], ["Ga", 0.6667, 0.8333, 0.3719], ["Ga", 0.5, 0.0, 0.3719], ["Ga", 0.6667, 0.3333, 0.3719], ["Ga", 0.8333, 0.6667, 0.3719], ["Ga", 0.8333, 0.1667, 0.3719], ["N", 0.1667, 0.6667, 0.3584], ["N", 0.3333, 1.0, 0.3584], ["N", 0.1667, 0.1667, 0.3584], ["N", 0.3333, 0.5, 0.3584], ["N", 0.5, 0.8333, 0.3584], ["N", 0.5, 0.3333, 0.3584], ["N", 0.6667, 0.6667, 0.3584], ["N", 0.8333, 1.0, 0.3584], ["N", 0.6667, 0.1667, 0.3584], ["N", 0.8333, 0.5, 0.3584], ["N", 0.0, 0.8333, 0.3584], ["N", 1.0, 0.3333, 0.3584], ["H", 0.3333, 1.0, 0.3369], ["H", 0.1667, 0.1667, 0.3369], ["H", 0.3333, 0.5, 0.3369], ["H", 0.5, 0.8333, 0.3369], ["H", 0.6667, 0.6667, 0.3369], ["H", 0.6667, 0.1667, 0.3369], ["H", 0.8333, 0.5, 0.3369], ["H", 0.0, 0.8333, 0.3369], ["H", 1.0, 0.3333, 0.3369], ["Ga", 0.0025, 0.5072, 0.0014], ["Ga", 0.1696, 0.8403, 0.0], ["Ga", 0.9987, 0.0008, 0.001], ["Ga", 0.1633, 0.3353, 0.0022], ["Ga", 0.3347, 0.6731, 0.0004], ["Ga", 0.3366, 0.1694, 0.0012], ["Ga", 0.4997, 0.5036, 0.9997], ["Ga", 0.6644, 0.8349, 0.9997], ["Ga", 0.5003, 0.0046, 0.9987], ["Ga", 0.6715, 0.3361, 0.9986], ["Ga", 0.8312, 0.6701, 0.9984], ["Ga", 0.8295, 0.1656, 0.0034], ["N", 0.1686, 0.6731, 0.014], ["N", 0.3349, 0.0032, 0.0139], ["N", 0.1675, 0.1682, 0.0138], ["N", 0.3334, 0.5032, 0.0137], ["N", 0.5024, 0.8395, 0.0134], ["N", 0.5039, 0.3382, 0.0128], ["N", 0.666, 0.6697, 0.0129], ["N", 0.8312, 0.9979, 0.0144], ["N", 0.6628, 0.1689, 0.0143], ["N", 0.833, 0.5051, 0.0132], ["N", 0.9989, 0.8341, 0.0133], ["N", 0.9973, 0.3369, 0.0146], ["Ga", 0.1672, 0.6678, 0.0548], ["Ga", 0.3338, 0.0, 0.0547], ["Ga", 0.1669, 0.1665, 0.0549], ["Ga", 0.334, 0.5009, 0.0546], ["Ga", 0.5008, 0.8347, 0.0544], ["Ga", 0.5013, 0.3343, 0.0542], ["Ga", 0.6671, 0.6672, 0.0542], ["Ga", 0.8328, 0.9989, 0.0551], ["Ga", 0.665, 0.1669, 0.0548], ["Ga", 0.8327, 0.5006, 0.0543], ["Ga", 0.9997, 0.8328, 0.0543], ["Ga", 0.9998, 0.3342, 0.0553], ["N", 0.0, 0.5, 0.0681], ["N", 0.1667, 0.8333, 0.0681], ["N", 0.0, 0.0, 0.0681], ["N", 0.1667, 0.3333, 0.0681], ["N", 0.3333, 0.6667, 0.0681], ["N", 0.3333, 0.1667, 0.0681], ["N", 0.5, 0.5, 0.0681], ["N", 0.6667, 0.8333, 0.0681], ["N", 0.5, 0.0, 0.0681], ["N", 0.6667, 0.3333, 0.0681], ["N", 0.8333, 0.6667, 0.0681], ["N", 0.8333, 0.1667, 0.0681], ["Ga", 0.0, 0.5, 0.1093], ["Ga", 0.1667, 0.8333, 0.1093], ["Ga", 0.0, 0.0, 0.1093], ["Ga", 0.1667, 0.3333, 0.1093], ["Ga", 0.3333, 0.6667, 0.1093], ["Ga", 0.3333, 0.1667, 0.1093], ["Ga", 0.5, 0.5, 0.1093], ["Ga", 0.6667, 0.8333, 0.1093], ["Ga", 0.5, 0.0, 0.1093], ["Ga", 0.6667, 0.3333, 0.1093], ["Ga", 0.8333, 0.6667, 0.1093], ["Ga", 0.8333, 0.1667, 0.1093], ["N", 0.1667, 0.6667, 0.1228], ["N", 0.3333, 1.0, 0.1228], ["N", 0.1667, 0.1667, 0.1228], ["N", 0.3333, 0.5, 0.1228], ["N", 0.5, 0.8333, 0.1228], ["N", 0.5, 0.3333, 0.1228], ["N", 0.6667, 0.6667, 0.1228], ["N", 0.8333, 1.0, 0.1228], ["N", 0.6667, 0.1667, 0.1228], ["N", 0.8333, 0.5, 0.1228], ["N", 0.0, 0.8333, 0.1228], ["N", 1.0, 0.3333, 0.1228], ["Ga", 0.1667, 0.6667, 0.164], ["Ga", 0.3333, 1.0, 0.164], ["Ga", 0.1667, 0.1667, 0.164], ["Ga", 0.3333, 0.5, 0.164], ["Ga", 0.5, 0.8333, 0.164], ["Ga", 0.5, 0.3333, 0.164], ["Ga", 0.6667, 0.6667, 0.164], ["Ga", 0.8333, 1.0, 0.164], ["Ga", 0.6667, 0.1667, 0.164], ["Ga", 0.8333, 0.5, 0.164], ["Ga", 0.0, 0.8333, 0.164], ["Ga", 1.0, 0.3333, 0.164], ["N", 0.0, 0.5, 0.1775], ["N", 0.1667, 0.8333, 0.1775], ["N", 0.0, 0.0, 0.1775], ["N", 0.1667, 0.3333, 0.1775], ["N", 0.3333, 0.6667, 0.1775], ["N", 0.3333, 0.1667, 0.1775], ["N", 0.5, 0.5, 0.1775], ["N", 0.6667, 0.8333, 0.1775], ["N", 0.5, 0.0, 0.1775], ["N", 0.6667, 0.3333, 0.1775], ["N", 0.8333, 0.6667, 0.1775], ["N", 0.8333, 0.1667, 0.1775], ["Ga", 0.0, 0.5, 0.2186], ["Ga", 0.1667, 0.8333, 0.2186], ["Ga", 0.0, 0.0, 0.2186], ["Ga", 0.1667, 0.3333, 0.2186], ["Ga", 0.3333, 0.6667, 0.2186], ["Ga", 0.3333, 0.1667, 0.2186], ["Ga", 0.5, 0.5, 0.2186], ["Ga", 0.6667, 0.8333, 0.2186], ["Ga", 0.5, 0.0, 0.2186], ["Ga", 0.6667, 0.3333, 0.2186], ["Ga", 0.8333, 0.6667, 0.2186], ["Ga", 0.8333, 0.1667, 0.2186], ["N", 0.1667, 0.6667, 0.2321], ["N", 0.3333, 1.0, 0.2321], ["N", 0.1667, 0.1667, 0.2321], ["N", 0.3333, 0.5, 0.2321], ["N", 0.5, 0.8333, 0.2321], ["N", 0.5, 0.3333, 0.2321], ["N", 0.6667, 0.6667, 0.2321], ["N", 0.8333, 1.0, 0.2321], ["N", 0.6667, 0.1667, 0.2321], ["N", 0.8333, 0.5, 0.2321], ["N", 0.0, 0.8333, 0.2321], ["N", 1.0, 0.3333, 0.2321], ["H", 0.3333, 1.0, 0.2536], ["H", 0.1667, 0.1667, 0.2536], ["H", 0.3333, 0.5, 0.2536], ["H", 0.5, 0.8333, 0.2536], ["H", 0.6667, 0.6667, 0.2536], ["H", 0.6667, 0.1667, 0.2536], ["H", 0.8333, 0.5, 0.2536], ["H", 0.0, 0.8333, 0.2536], ["H", 1.0, 0.3333, 0.2536], ["O", 0.8222, 0.2561, 0.7836], ["Lu", 0.2136, 0.7051, 0.6488], ["Lu", 0.8034, 0.746, 0.8072], ["O", 0.0531, 0.183, 0.8665], ["O", 0.0031, 0.5209, 0.9625], ["Lu", 0.266, 0.2293, 0.8785], ["In", 0.5224, 0.9028, 0.707], ["O", 0.9857, 0.7058, 0.8961], ["O", 0.6387, 0.3354, 0.8571], ["O", 0.3435, 0.1738, 0.9619], ["In", 0.0071, 0.3511, 0.8812], ["Lu", 0.796, 0.5338, 0.8789], ["Lu", 0.1006, 0.2251, 0.7111], ["O", 0.1677, 0.0265, 0.8526], ["O", 0.796, 0.1953, 0.8569], ["In", 0.2439, 0.9377, 0.7127], ["In", 0.9911, 0.817, 0.6507], ["O", 0.4691, 0.9732, 0.6294], ["In", 0.3269, 0.002, 0.9332], ["O", 0.8321, 0.3781, 0.9009], ["Lu", 0.8756, 0.3311, 0.9421], ["O", 0.1287, 0.8013, 0.6806], ["O", 0.9917, 0.0134, 0.9623], ["O", 0.3415, 0.6466, 0.6262], ["O", 0.1743, 0.0442, 0.9115], ["O", 0.0227, 0.5312, 0.6291], ["O", 0.4512, 0.0452, 0.6941], ["O", 0.186, 0.0905, 0.7228], ["O", 0.5116, 0.7211, 0.728], ["O", 0.3928, 0.7408, 0.6786], ["In", 0.1672, 0.1735, 0.9439], ["O", 0.3993, 0.7034, 0.8429], ["O", 0.2761, 0.3633, 0.6848], ["O", 0.8456, 0.9398, 0.8325], ["O", 0.1659, 0.8561, 0.9612], ["O", 0.4731, 0.6754, 0.9116], ["O", 0.832, 0.6826, 0.9589], ["Lu", 0.2867, 0.0396, 0.8164], ["O", 0.0623, 0.8104, 0.7382], ["In", 0.4401, 0.8578, 0.8152], ["In", 0.6427, 0.1832, 0.8879], ["O", 0.5791, 0.5909, 0.683], ["O", 0.9343, 0.197, 0.9132], ["O", 0.1602, 0.499, 0.9098], ["In", 0.976, 0.6091, 0.7047], ["O", 0.8512, 0.6902, 0.6883], ["Lu", 0.4662, 0.6538, 0.7702], ["O", 0.0869, 0.9923, 0.795], ["O", 0.2976, 0.7888, 0.7324], ["O", 0.8143, 0.4047, 0.6852], ["In", 0.276, 0.6037, 0.7115], ["In", 0.2507, 0.4928, 0.8274], ["O", 0.1782, 0.418, 0.7324], ["In", 0.5142, 0.689, 0.6512], ["Lu", 0.8174, 0.0241, 0.8727], ["Lu", 0.693, 0.2334, 0.8226], ["O", 0.1185, 0.5184, 0.8548], ["O", 0.1515, 0.3334, 0.9637], ["In", 0.6479, 0.2469, 0.7097], ["O", 0.3212, 0.3323, 0.9173], ["In", 0.6617, 0.6772, 0.9329], ["O", 0.6754, 0.8418, 0.6287], ["O", 0.2512, 0.5803, 0.7853], ["In", 0.5042, 0.365, 0.7734], ["Lu", 0.9651, 0.356, 0.656], ["O", 0.7518, 0.6299, 0.8445], ["In", 0.818, 0.4597, 0.7705], ["Lu", 0.8321, 0.0165, 0.9382], ["Lu", 0.7184, 0.7559, 0.7117], ["Lu", 0.7579, 0.0427, 0.7629], ["In", 0.025, 0.8994, 0.8844], ["O", 0.6541, 0.0049, 0.9044], ["O", 0.6454, 0.3768, 0.7417], ["O", 0.9919, 0.5146, 0.7454], ["Lu", 0.5518, 0.4485, 0.8336], ["O", 0.9807, 0.9851, 0.6331], ["O", 0.4978, 0.4976, 0.6303], ["O", 0.3874, 0.2527, 0.8065], ["O", 0.8087, 0.1509, 0.9656], ["Lu", 0.0086, 0.6881, 0.9404], ["O", 0.1295, 0.3306, 0.6283], ["In", 0.4535, 0.4141, 0.7072], ["O", 0.4346, 0.46, 0.7473], ["O", 0.1062, 0.5434, 0.6838], ["Lu", 0.0552, 0.3638, 0.769], ["O", 0.5266, 0.3102, 0.6835], ["O", 0.6639, 0.0857, 0.7295], ["O", 0.4844, 0.0015, 0.96], ["O", 0.3445, 0.6819, 0.9625], ["O", 0.2666, 0.8579, 0.7989], ["O", 0.6544, 0.5201, 0.9087], ["O", 0.8236, 0.6563, 0.6292], ["O", 0.8208, 0.1784, 0.6297], ["Lu", 0.2998, 0.6705, 0.8839], ["O", 0.689, 0.3383, 0.9597], ["In", 0.0248, 0.9713, 0.7534], ["O", 0.6662, 0.3889, 0.8013], ["Lu", 0.3078, 0.5043, 0.9387], ["O", 0.3229, 0.8402, 0.9084], ["O", 0.9247, 0.6622, 0.7881], ["O", 0.3578, 0.4093, 0.8519], ["O", 0.9523, 0.1829, 0.6809], ["O", 0.3239, 0.1689, 0.6295], ["In", 0.0448, 0.1107, 0.8239], ["In", 0.8245, 0.0191, 0.6523], ["In", 0.4894, 0.8489, 0.9349], ["O", 0.5818, 0.5873, 0.7968], ["O", 0.8418, 0.8854, 0.9021], ["O", 0.1586, 0.8391, 0.6267], ["O", 0.9809, 0.1524, 0.7516], ["O", 0.6445, 0.3221, 0.6304], ["O", 0.5024, 0.5086, 0.9603], ["In", 0.3003, 0.332, 0.6435], ["O", 0.6605, 0.8349, 0.959], ["O", 0.1132, 0.3039, 0.8068], ["Lu", 0.695, 0.4977, 0.6585], ["O", 0.8032, 0.8602, 0.7536], ["Lu", 0.4762, 0.1386, 0.65], ["Lu", 0.1341, 0.717, 0.769], ["Lu", 0.525, 0.3459, 0.9364], ["O", 0.4964, 0.0581, 0.8283], ["O", 0.5791, 0.8715, 0.7848], ["O", 0.4705, 0.1761, 0.9064], ["O", 0.7014, 0.8993, 0.6868]]}, "structure_after_r2scan": {"lattice_angstrom": [[9.567, 5.524, 0.0], [-9.567, 5.524, 0.0], [0.0, 0.0, 47.514]], "sites_fractional": [["Ga", 0.0004, 0.5043, 0.591], ["Ga", 0.1663, 0.8338, 0.5886], ["Ga", 0.9965, 0.9975, 0.5923], ["Ga", 0.1553, 0.3332, 0.5895], ["Ga", 0.3349, 0.6631, 0.5879], ["Ga", 0.3304, 0.162, 0.5887], ["Ga", 0.4995, 0.4985, 0.5891], ["Ga", 0.6665, 0.8336, 0.5891], ["Ga", 0.4965, 0.9936, 0.5915], ["Ga", 0.6624, 0.3287, 0.5916], ["Ga", 0.8292, 0.6627, 0.5897], ["Ga", 0.8278, 0.1671, 0.5907], ["N", 0.1676, 0.6665, 0.5762], ["N", 0.333, 0.9986, 0.576], ["N", 0.1615, 0.165, 0.5779], ["N", 0.3298, 0.4929, 0.5761], ["N", 0.5002, 0.832, 0.576], ["N", 0.4982, 0.3312, 0.5766], ["N", 0.6645, 0.6653, 0.5764], ["N", 0.8344, 0.0024, 0.5775], ["N", 0.6612, 0.1633, 0.5772], ["N", 0.8298, 0.4959, 0.5774], ["N", 0.9961, 0.8325, 0.5771], ["N", 0.9926, 0.3344, 0.5765], ["Ga", 0.1664, 0.6663, 0.5355], ["Ga", 0.3341, 0.9999, 0.5355], ["Ga", 0.1655, 0.1662, 0.5363], ["Ga", 0.333, 0.4987, 0.5354], ["Ga", 0.5003, 0.8341, 0.5355], ["Ga", 0.5005, 0.3332, 0.5358], ["Ga", 0.6665, 0.6666, 0.5355], ["Ga", 0.8342, 0.001, 0.5362], ["Ga", 0.6657, 0.1663, 0.5363], ["Ga", 0.8328, 0.4988, 0.5363], ["Ga", 0.9993, 0.8337, 0.536], ["Ga", 0.9986, 0.3337, 0.5358], ["N", 0.0, 0.5, 0.5224], ["N", 0.1667, 0.8333, 0.5224], ["N", 0.0, 0.0, 0.5224], ["N", 0.1667, 0.3333, 0.5224], ["N", 0.3333, 0.6667, 0.5224], ["N", 0.3333, 0.1667, 0.5224], ["N", 0.5, 0.5, 0.5224], ["N", 0.6667, 0.8333, 0.5224], ["N", 0.5, 0.0, 0.5224], ["N", 0.6667, 0.3333, 0.5224], ["N", 0.8333, 0.6667, 0.5224], ["N", 0.8333, 0.1667, 0.5224], ["Ga", 0.0, 0.5, 0.4812], ["Ga", 0.1667, 0.8333, 0.4812], ["Ga", 0.0, 0.0, 0.4812], ["Ga", 0.1667, 0.3333, 0.4812], ["Ga", 0.3333, 0.6667, 0.4812], ["Ga", 0.3333, 0.1667, 0.4812], ["Ga", 0.5, 0.5, 0.4812], ["Ga", 0.6667, 0.8333, 0.4812], ["Ga", 0.5, 0.0, 0.4812], ["Ga", 0.6667, 0.3333, 0.4812], ["Ga", 0.8333, 0.6667, 0.4812], ["Ga", 0.8333, 0.1667, 0.4812], ["N", 0.1667, 0.6667, 0.4677], ["N", 0.3333, 1.0, 0.4677], ["N", 0.1667, 0.1667, 0.4677], ["N", 0.3333, 0.5, 0.4677], ["N", 0.5, 0.8333, 0.4677], ["N", 0.5, 0.3333, 0.4677], ["N", 0.6667, 0.6667, 0.4677], ["N", 0.8333, 1.0, 0.4677], ["N", 0.6667, 0.1667, 0.4677], ["N", 0.8333, 0.5, 0.4677], ["N", 0.0, 0.8333, 0.4677], ["N", 1.0, 0.3333, 0.4677], ["Ga", 0.1667, 0.6667, 0.4265], ["Ga", 0.3333, 1.0, 0.4265], ["Ga", 0.1667, 0.1667, 0.4265], ["Ga", 0.3333, 0.5, 0.4265], ["Ga", 0.5, 0.8333, 0.4265], ["Ga", 0.5, 0.3333, 0.4265], ["Ga", 0.6667, 0.6667, 0.4265], ["Ga", 0.8333, 1.0, 0.4265], ["Ga", 0.6667, 0.1667, 0.4265], ["Ga", 0.8333, 0.5, 0.4265], ["Ga", 0.0, 0.8333, 0.4265], ["Ga", 1.0, 0.3333, 0.4265], ["N", 0.0, 0.5, 0.4131], ["N", 0.1667, 0.8333, 0.4131], ["N", 0.0, 0.0, 0.4131], ["N", 0.1667, 0.3333, 0.4131], ["N", 0.3333, 0.6667, 0.4131], ["N", 0.3333, 0.1667, 0.4131], ["N", 0.5, 0.5, 0.4131], ["N", 0.6667, 0.8333, 0.4131], ["N", 0.5, 0.0, 0.4131], ["N", 0.6667, 0.3333, 0.4131], ["N", 0.8333, 0.6667, 0.4131], ["N", 0.8333, 0.1667, 0.4131], ["Ga", 0.0, 0.5, 0.3719], ["Ga", 0.1667, 0.8333, 0.3719], ["Ga", 0.0, 0.0, 0.3719], ["Ga", 0.1667, 0.3333, 0.3719], ["Ga", 0.3333, 0.6667, 0.3719], ["Ga", 0.3333, 0.1667, 0.3719], ["Ga", 0.5, 0.5, 0.3719], ["Ga", 0.6667, 0.8333, 0.3719], ["Ga", 0.5, 0.0, 0.3719], ["Ga", 0.6667, 0.3333, 0.3719], ["Ga", 0.8333, 0.6667, 0.3719], ["Ga", 0.8333, 0.1667, 0.3719], ["N", 0.1667, 0.6667, 0.3584], ["N", 0.3333, 1.0, 0.3584], ["N", 0.1667, 0.1667, 0.3584], ["N", 0.3333, 0.5, 0.3584], ["N", 0.5, 0.8333, 0.3584], ["N", 0.5, 0.3333, 0.3584], ["N", 0.6667, 0.6667, 0.3584], ["N", 0.8333, 1.0, 0.3584], ["N", 0.6667, 0.1667, 0.3584], ["N", 0.8333, 0.5, 0.3584], ["N", 0.0, 0.8333, 0.3584], ["N", 1.0, 0.3333, 0.3584], ["H", 0.3333, 1.0, 0.3369], ["H", 0.1667, 0.1667, 0.3369], ["H", 0.3333, 0.5, 0.3369], ["H", 0.5, 0.8333, 0.3369], ["H", 0.6667, 0.6667, 0.3369], ["H", 0.6667, 0.1667, 0.3369], ["H", 0.8333, 0.5, 0.3369], ["H", 0.0, 0.8333, 0.3369], ["H", 1.0, 0.3333, 0.3369], ["Ga", 0.0008, 0.5069, 0.0019], ["Ga", 0.1708, 0.8387, 0.0007], ["Ga", 0.0014, 0.9999, 0.0014], ["Ga", 0.164, 0.3333, 0.0016], ["Ga", 0.3335, 0.6698, 0.0002], ["Ga", 0.335, 0.1674, 0.0001], ["Ga", 0.502, 0.5009, 0.9999], ["Ga", 0.6624, 0.8303, 0.0008], ["Ga", 0.5007, 0.0029, 0.9989], ["Ga", 0.6709, 0.3341, 0.9991], ["Ga", 0.8311, 0.6682, 0.9997], ["Ga", 0.8309, 0.1684, 0.0024], ["N", 0.1694, 0.6715, 0.0142], ["N", 0.3361, 0.0033, 0.0138], ["N", 0.1683, 0.1681, 0.0138], ["N", 0.334, 0.5007, 0.0132], ["N", 0.5004, 0.8364, 0.0135], ["N", 0.5014, 0.3345, 0.0131], ["N", 0.6657, 0.6671, 0.0137], ["N", 0.8314, 0.9982, 0.0136], ["N", 0.6641, 0.1662, 0.0142], ["N", 0.8326, 0.5035, 0.014], ["N", 0.0002, 0.833, 0.0138], ["N", 0.9997, 0.3375, 0.0143], ["Ga", 0.1674, 0.6676, 0.0549], ["Ga", 0.3341, 0.0006, 0.0546], ["Ga", 0.1674, 0.1669, 0.0548], ["Ga", 0.3339, 0.5004, 0.0544], ["Ga", 0.5001, 0.8343, 0.0545], ["Ga", 0.5004, 0.3335, 0.0541], ["Ga", 0.6667, 0.6666, 0.0547], ["Ga", 0.8328, 0.9994, 0.0547], ["Ga", 0.6653, 0.1665, 0.0547], ["Ga", 0.8326, 0.5003, 0.0546], ["Ga", 0.9999, 0.8327, 0.0546], ["Ga", 0.0001, 0.3342, 0.0551], ["N", 0.0, 0.5, 0.0681], ["N", 0.1667, 0.8333, 0.0681], ["N", 0.0, 0.0, 0.0681], ["N", 0.1667, 0.3333, 0.0681], ["N", 0.3333, 0.6667, 0.0681], ["N", 0.3333, 0.1667, 0.0681], ["N", 0.5, 0.5, 0.0681], ["N", 0.6667, 0.8333, 0.0681], ["N", 0.5, 0.0, 0.0681], ["N", 0.6667, 0.3333, 0.0681], ["N", 0.8333, 0.6667, 0.0681], ["N", 0.8333, 0.1667, 0.0681], ["Ga", 0.0, 0.5, 0.1093], ["Ga", 0.1667, 0.8333, 0.1093], ["Ga", 0.0, 0.0, 0.1093], ["Ga", 0.1667, 0.3333, 0.1093], ["Ga", 0.3333, 0.6667, 0.1093], ["Ga", 0.3333, 0.1667, 0.1093], ["Ga", 0.5, 0.5, 0.1093], ["Ga", 0.6667, 0.8333, 0.1093], ["Ga", 0.5, 0.0, 0.1093], ["Ga", 0.6667, 0.3333, 0.1093], ["Ga", 0.8333, 0.6667, 0.1093], ["Ga", 0.8333, 0.1667, 0.1093], ["N", 0.1667, 0.6667, 0.1228], ["N", 0.3333, 1.0, 0.1228], ["N", 0.1667, 0.1667, 0.1228], ["N", 0.3333, 0.5, 0.1228], ["N", 0.5, 0.8333, 0.1228], ["N", 0.5, 0.3333, 0.1228], ["N", 0.6667, 0.6667, 0.1228], ["N", 0.8333, 1.0, 0.1228], ["N", 0.6667, 0.1667, 0.1228], ["N", 0.8333, 0.5, 0.1228], ["N", 0.0, 0.8333, 0.1228], ["N", 1.0, 0.3333, 0.1228], ["Ga", 0.1667, 0.6667, 0.164], ["Ga", 0.3333, 1.0, 0.164], ["Ga", 0.1667, 0.1667, 0.164], ["Ga", 0.3333, 0.5, 0.164], ["Ga", 0.5, 0.8333, 0.164], ["Ga", 0.5, 0.3333, 0.164], ["Ga", 0.6667, 0.6667, 0.164], ["Ga", 0.8333, 1.0, 0.164], ["Ga", 0.6667, 0.1667, 0.164], ["Ga", 0.8333, 0.5, 0.164], ["Ga", 0.0, 0.8333, 0.164], ["Ga", 1.0, 0.3333, 0.164], ["N", 0.0, 0.5, 0.1775], ["N", 0.1667, 0.8333, 0.1775], ["N", 0.0, 0.0, 0.1775], ["N", 0.1667, 0.3333, 0.1775], ["N", 0.3333, 0.6667, 0.1775], ["N", 0.3333, 0.1667, 0.1775], ["N", 0.5, 0.5, 0.1775], ["N", 0.6667, 0.8333, 0.1775], ["N", 0.5, 0.0, 0.1775], ["N", 0.6667, 0.3333, 0.1775], ["N", 0.8333, 0.6667, 0.1775], ["N", 0.8333, 0.1667, 0.1775], ["Ga", 0.0, 0.5, 0.2186], ["Ga", 0.1667, 0.8333, 0.2186], ["Ga", 0.0, 0.0, 0.2186], ["Ga", 0.1667, 0.3333, 0.2186], ["Ga", 0.3333, 0.6667, 0.2186], ["Ga", 0.3333, 0.1667, 0.2186], ["Ga", 0.5, 0.5, 0.2186], ["Ga", 0.6667, 0.8333, 0.2186], ["Ga", 0.5, 0.0, 0.2186], ["Ga", 0.6667, 0.3333, 0.2186], ["Ga", 0.8333, 0.6667, 0.2186], ["Ga", 0.8333, 0.1667, 0.2186], ["N", 0.1667, 0.6667, 0.2321], ["N", 0.3333, 1.0, 0.2321], ["N", 0.1667, 0.1667, 0.2321], ["N", 0.3333, 0.5, 0.2321], ["N", 0.5, 0.8333, 0.2321], ["N", 0.5, 0.3333, 0.2321], ["N", 0.6667, 0.6667, 0.2321], ["N", 0.8333, 1.0, 0.2321], ["N", 0.6667, 0.1667, 0.2321], ["N", 0.8333, 0.5, 0.2321], ["N", 0.0, 0.8333, 0.2321], ["N", 1.0, 0.3333, 0.2321], ["H", 0.3333, 1.0, 0.2536], ["H", 0.1667, 0.1667, 0.2536], ["H", 0.3333, 0.5, 0.2536], ["H", 0.5, 0.8333, 0.2536], ["H", 0.6667, 0.6667, 0.2536], ["H", 0.6667, 0.1667, 0.2536], ["H", 0.8333, 0.5, 0.2536], ["H", 0.0, 0.8333, 0.2536], ["H", 1.0, 0.3333, 0.2536], ["O", 0.8475, 0.2217, 0.7884], ["Lu", 0.208, 0.6924, 0.6499], ["Lu", 0.8629, 0.7266, 0.8122], ["O", 0.0874, 0.1669, 0.8678], ["O", 0.0051, 0.5255, 0.9631], ["Lu", 0.3126, 0.2047, 0.8792], ["In", 0.5267, 0.8988, 0.707], ["O", 0.0054, 0.6929, 0.896], ["O", 0.6663, 0.3106, 0.8595], ["O", 0.3342, 0.1649, 0.9606], ["In", 0.0335, 0.3246, 0.8791], ["Lu", 0.8177, 0.5064, 0.8835], ["Lu", 0.0984, 0.1929, 0.7086], ["O", 0.2162, 0.0259, 0.8482], ["O", 0.8223, 0.1683, 0.8595], ["In", 0.2427, 0.9184, 0.7109], ["In", 0.9884, 0.8099, 0.6492], ["O", 0.4824, 0.9825, 0.6295], ["In", 0.3301, 0.9926, 0.9338], ["O", 0.8632, 0.353, 0.9031], ["Lu", 0.9748, 0.3496, 0.9408], ["O", 0.116, 0.7858, 0.6798], ["O", 0.9987, 0.0074, 0.9629], ["O", 0.3433, 0.6497, 0.626], ["O", 0.1767, 0.0197, 0.909], ["O", 0.0234, 0.5231, 0.6296], ["O", 0.4502, 0.0345, 0.694], ["O", 0.1628, 0.0449, 0.7218], ["O", 0.5056, 0.7206, 0.73], ["O", 0.3871, 0.7335, 0.6794], ["In", 0.1555, 0.1593, 0.9387], ["O", 0.4233, 0.6914, 0.8455], ["O", 0.2714, 0.2749, 0.6818], ["O", 0.9107, 0.9012, 0.846], ["O", 0.1717, 0.8499, 0.9618], ["O", 0.4794, 0.6649, 0.9111], ["O", 0.8327, 0.6819, 0.9607], ["Lu", 0.3257, 0.0372, 0.8107], ["O", 0.0375, 0.759, 0.7372], ["In", 0.459, 0.8381, 0.8164], ["In", 0.6633, 0.1706, 0.8936], ["O", 0.548, 0.5695, 0.6814], ["O", 0.9738, 0.1674, 0.9145], ["O", 0.1627, 0.4797, 0.9112], ["In", 0.9647, 0.5997, 0.7033], ["O", 0.8347, 0.6741, 0.6863], ["Lu", 0.541, 0.6686, 0.7718], ["O", 0.069, 0.941, 0.7947], ["O", 0.3005, 0.7889, 0.7324], ["O", 0.8247, 0.4012, 0.6829], ["In", 0.2832, 0.6011, 0.7148], ["In", 0.299, 0.4726, 0.8298], ["O", 0.2475, 0.4001, 0.7286], ["In", 0.5139, 0.6929, 0.6513], ["Lu", 0.8499, 0.0099, 0.8789], ["Lu", 0.7155, 0.2008, 0.8259], ["O", 0.1528, 0.4935, 0.854], ["O", 0.1517, 0.3305, 0.9623], ["In", 0.6696, 0.2495, 0.7098], ["O", 0.3246, 0.3201, 0.9156], ["In", 0.6773, 0.6747, 0.9315], ["O", 0.6756, 0.8372, 0.6277], ["O", 0.3309, 0.5505, 0.7873], ["In", 0.5802, 0.3876, 0.7701], ["Lu", 0.9659, 0.3477, 0.6563], ["O", 0.7907, 0.6013, 0.8474], ["In", 0.8726, 0.4197, 0.7763], ["Lu", 0.8273, 0.0049, 0.9428], ["Lu", 0.6981, 0.7225, 0.7111], ["Lu", 0.7791, 0.0408, 0.7618], ["In", 0.0294, 0.8771, 0.881], ["O", 0.6754, 0.9966, 0.9077], ["O", 0.7345, 0.3898, 0.7433], ["O", 0.0643, 0.4903, 0.7552], ["Lu", 0.5992, 0.4304, 0.8331], ["O", 0.9804, 0.9806, 0.6327], ["O", 0.5012, 0.4965, 0.629], ["O", 0.4168, 0.2363, 0.7923], ["O", 0.8345, 0.1719, 0.9641], ["Lu", 0.0064, 0.69, 0.9416], ["O", 0.1359, 0.3341, 0.6287], ["In", 0.4328, 0.3978, 0.708], ["O", 0.5543, 0.5143, 0.7415], ["O", 0.1084, 0.5307, 0.6876], ["Lu", 0.1379, 0.3539, 0.7695], ["O", 0.5454, 0.3129, 0.6879], ["O", 0.6753, 0.082, 0.7292], ["O", 0.4892, 0.9941, 0.96], ["O", 0.343, 0.6683, 0.9621], ["O", 0.2954, 0.8433, 0.7963], ["O", 0.6708, 0.5075, 0.9099], ["O", 0.8213, 0.6496, 0.6283], ["O", 0.8265, 0.1744, 0.6295], ["Lu", 0.3077, 0.6593, 0.8847], ["O", 0.6772, 0.3317, 0.9615], ["In", 0.0121, 0.9341, 0.7525], ["O", 0.6989, 0.3588, 0.8028], ["Lu", 0.3288, 0.4961, 0.9389], ["O", 0.3383, 0.8367, 0.9081], ["O", 0.9585, 0.6245, 0.793], ["O", 0.4007, 0.3773, 0.8498], ["O", 0.9445, 0.1691, 0.6814], ["O", 0.3275, 0.1622, 0.6279], ["In", 0.0795, 0.0882, 0.8268], ["In", 0.8204, 0.0086, 0.652], ["In", 0.4921, 0.8367, 0.936], ["O", 0.6469, 0.5836, 0.7976], ["O", 0.8426, 0.8565, 0.908], ["O", 0.1607, 0.8307, 0.6268], ["O", 0.0043, 0.1395, 0.7511], ["O", 0.6407, 0.3179, 0.6305], ["O", 0.51, 0.5029, 0.9603], ["In", 0.3061, 0.3277, 0.6411], ["O", 0.6548, 0.8211, 0.9605], ["O", 0.1489, 0.2793, 0.8094], ["Lu", 0.6821, 0.4926, 0.6574], ["O", 0.7945, 0.8443, 0.7502], ["Lu", 0.4753, 0.1364, 0.6513], ["Lu", 0.1461, 0.7053, 0.7683], ["Lu", 0.5284, 0.3363, 0.9376], ["O", 0.51, 0.0401, 0.8281], ["O", 0.6218, 0.8777, 0.7894], ["O", 0.4773, 0.1677, 0.9056], ["O", 0.6901, 0.8764, 0.6851]]}, "definitions": "The barrier for holes is the channel's valence edge less the insulator's, and that for electrons is the insulator's conduction edge less the channel's. By our own rule, the glass's valence edge passes over one filled level for every 20 anions, which in oxides usually puts it 0.2 to 0.7 eV under the highest, and with nitrogen can put it further. Its conduction edge passes over up to as many empty levels that are spread over fewer than ten atoms.", "run_times": ["r²SCAN and HSE06 on the channel's crystal (4 atoms): 11 s on 16 vCPUs (Intel Xeon).", "melt, quench and vibrations of the glass with PET-MAD, 6 runs (110 atoms): 2,014 to 2,132 s each on 4 vCPUs (AMD EPYC).", "r²SCAN relaxation of the glass in the DFT code, 6 runs (110 atoms): 348 to 1,799 s each on 16 vCPUs (Intel Xeon).", "levels of the glass in the DFT code, once with HSE06 and twice with dielectric-dependent PBE0, 6 runs (110 atoms): 777 to 2,196 s each on 16 vCPUs (Intel Xeon).", "melt and quench of the insulator on the channel with PET-MAD, 10 runs (292 atoms): 897 to 1,682 s each on 16 vCPUs (AMD EPYC, Intel Xeon).", "r²SCAN relaxation of the stack in the DFT code, 10 runs (382 atoms): 546 to 1,204 s each on 16 vCPUs (Intel Xeon)."]}